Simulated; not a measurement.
{"formula": "Rb3Tl3AgCl8", "space_group": "C2/m", "property": "effective masses", "method": {"name": "r²SCAN+rVV10 without spin–orbit coupling or phonons, as the bare bands' conductivity masses, averaged over each edge's carriers at 300 K", "program": "The DFT code and BoltzTraP2 26.3.1"}, "notes": ["A carrier's mass is the harmonic mean over directions.", "The distance to the next band is the least at one k-point, among the states within 0.1 eV of the edge.", "The moments are held in their order, which a real crystal may have lost at 300 K. Another order, even of nearly the same energy, can halve or double a heavy mass.", "Values are capped at 50 mₑ. A heavier mass is only rough, and the interpolation's noise can make it far too light.", "The remaining notes are on the crystal's structure and ground state.", "Without a U, the gap in r²SCAN+rVV10 of a compound with moments on an open d shell can be several times too narrow.", "r²SCAN+rVV10 can choose the wrong magnetic order, or give one to a crystal that really has none."], "caution": "Some of these results are doubtful; see the notes after them.", "structure": {"cell": {"a": 15.444, "b": 9.037, "c": 8.997, "beta": 124.72}, "sites": [["Rb", "2a", 0, 0, 0], ["Rb", "4f", 0.25, 0.25, 0.5], ["Tl", "2d", 0, 0.5, 0.5], ["Tl", "4e", 0.25, 0.25, 0], ["Ag", "2b", 0, 0.5, 0], ["Cl", "4i", 0.251, 0, 0.2481], ["Cl", "4i", 0.3065, 0, 0.8087], ["Cl", "8j", 0.0021, 0.2864, 0.7836]], "relaxed_in": "r²SCAN+rVV10", "starting_structure": "a calculated one from the Alexandria database"}, "values": {"electron_mass_mₑ": "over 50", "electron_masses_by_direction_mₑ": {"along b": 24, "at 15° from [10−1]": "over 50", "at 20° from [101]": "over 50"}, "electron_density_of_states_mass_mₑ": 10, "effective_density_of_conduction_states_at_300_K_per_cm3": 8.5e+20, "distance_to_the_next_conduction_band_of_its_spin_eV": 3.64, "hole_mass_mₑ": 4.4, "hole_masses_by_direction_mₑ": {"along c": 2.2, "normal to the bc plane": 8.5, "along b": 8.7}, "hole_density_of_states_mass_mₑ": 3.9, "effective_density_of_valence_states_at_300_K_per_cm3": 1.9e+20, "distance_to_the_next_valence_band_of_its_spin_eV": 0.0}, "ground_state": {"method": "r²SCAN+rVV10", "program": "dft", "energy_above_hull_meV_per_atom": 99, "magnetic_order": "antiferromagnetic"}, "notes_on_the_results": {"notes": ["Electrons: 23.7 mₑ along b, 150 at 15° from [10−1] and 510 at 20° from [101], with a harmonic mean of 59. Their density-of-states mass, with all bands and valleys, is 10.5 mₑ. At the edge's own wavevector, the next band of its spin lies 3.90 eV higher. Among the states within 0.1 eV of the edge, that vertical distance falls to about 3.64 eV.", "The gap of these bands, 0.35 eV, is well under HSE06's, 0.96, so their edges may be other states than the real ones, or have other shapes.", "The magnetic cell is twice as large as the crystal's primitive cell. That folds the bands, so the next band can be the same one, brought from another wavevector.", "The remaining notes are on the crystal's structure and ground state.", "The spins lie 8.9 Å or more apart and hardly couple, so they would be paramagnetic at all but the lowest temperatures.", "The ground state's band edges weren't searched for again with spin–orbit coupling, so its gap with that may be too wide."], "on_the_method": {"known_error": "We have no test on magnets or on bands as narrow as its electrons' and holes', whose masses depend strongly on the functional, and whose real carriers often hop as small polarons."}}, "run_times": {"this_property": ["r²SCAN+rVV10 single point with band energies, 5 runs (30 atoms, 36 k-points, spin-polarised): from 60 s (bands at 22 k-points) to 6.1 min (bands at 320 k-points) on 16 vCPUs (Intel Xeon), summing to 17 min.", "BoltzTraP2, band interpolation and Boltzmann transport (30 atoms, 20 bands, 307 irreducible k-points): 4 s on 4 vCPUs (AMD EPYC).", "Together these used 4.6 vCPU-hours."]}}